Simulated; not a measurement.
{"formula": "MgV4AlC2", "space_group": "P-6m2", "property": "orbital make-up of the electronic states", "method": {"name": "r²SCAN, with Löwdin's projections of the states", "program": "our DFT code", "known_error": "In our tests on 61 crystals, our DFT code and VASP agreed within 0.05 eV on a centre and 1 point on a share nine times in ten, but another choice of orbitals often changes a share by 10 to 60% of itself, and typically moves a centre by 0.1 eV, or by 0.3 for an early metal's d and 0.7 for a metal's p."}, "notes": ["Our DFT code projects the states on free atoms' orbitals, made orthogonal by Löwdin's method, and our own script averages over energy, so counts and shares are approximate.", "A shell's centre is the mean energy of the middle 80% of its filled states, over all its element's atoms, and its marks are the means around their 10% and 90% points. Its count includes its share of the bonds, so a formally empty shell has one too.", "Energies are from the Fermi level, and states are counted down to −17 eV. A shell may have gaps between its marks, so its centre is a mean and needn't be a level. Weight in a distant band can pull a mark far out, and the centre too.", "Densities of states are of both spins, and are converged to about 5%, except beside narrow peaks and in dips. Those at the Fermi level are averaged over about 0.1 eV, so beside a steep edge they take in its tail.", "The rest of the states lies in shells that aren't named, such as most elements' outer s, or in no orbital, as between the atoms. Most metals' empty p shells aren't projected on, so their neighbours' counts and shares take in part of that weight."], "structure": {"cell": {"a": 2.918, "c": 13.565}, "sites": [["Mg", "1a", 0, 0, 0], ["V", "2g", 0, 0, 0.3412], ["V", "2h", "1/3", "2/3", 0.1798], ["Al", "1d", "1/3", "2/3", 0.5], ["C", "2i", "2/3", "1/3", 0.2583]], "relaxed_in": "r²SCAN", "starting_structure": "a calculated one from the Open Quantum Materials Database"}, "values": {"filled_shells": {"V 3d": {"electrons_per_atom": 3.9, "centre_eV": -2.4, "lower_mark_eV": -6.2, "upper_mark_eV": -0.4}, "Al 3p": {"electrons_per_atom": 2.3, "centre_eV": -3.41, "lower_mark_eV": -7.3, "upper_mark_eV": -1.5}, "C 2p": {"electrons_per_atom": 3.3, "centre_eV": -4.59, "lower_mark_eV": -6.1, "upper_mark_eV": -3.3}}, "states_at_the_fermi_level_per_eV_per_atom": 0.6, "mean_states_per_eV_per_atom_in_ranges_from_the_fermi_level": {"−1.5 to 0 eV": 0.58, "−0.3 to 0 eV": 0.56, "0 to 0.3 eV": 0.67, "0 to 1.5 eV": 0.73}, "shares_at_the_fermi_level_percent": {"V 3d": 89, "Al 3p": 2, "C 2p": 2, "the rest": 7}, "states_at_the_fermi_level_per_eV_per_atom_of_its_element": {"V 3d": 1.07, "Al 3p": 0.11, "C 2p": 0.044}}, "ground_state": {"method": "r²SCAN", "program": "our DFT code", "energy_above_hull_meV_per_atom": 70, "magnetic_order": "none"}, "notes_on_the_results": {"notes": ["Within 1.5 eV of the Fermi level the density of states, per eV and atom and averaged over about 0.1 eV, is highest (1.14) at +1.10 eV. It stays above half of that from −0.03 to +1.28 eV. Within 1.5 eV of the Fermi level it is lowest (0.31) at +1.35 eV."]}, "run_times": {"this_property": ["Our DFT code, r²SCAN single point with density of states (8 atoms, 588 k-points, 3,380-point k-mesh for the density of states): 38 s on 4 vCPUs (AMD EPYC)."]}}